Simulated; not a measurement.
{"formula": "YPd7Te2", "space_group": "I4/mmm", "property": "optical response and colour of a metal", "method": {"name": "r²SCAN", "program": "dft", "known_error": "In our tests on 21 metals, its reflectance near 633 nm missed the measured one by 4 percentage points in the median, but by 19 to 28 in copper, TiN and AuAl₂, and in an earlier test by 38 in VN."}, "notes": ["The spectrum is that of independent particles, without local fields or spin–orbit coupling. The free electrons' damping isn't calculated, but taken as 0.1 eV. The transitions between bands are smeared by 0.1 eV, and their lifetimes, which would smooth peaks and dips, are left out.", "A reflectance is a flat surface's at normal incidence, and the colour is that of its mirror reflection in daylight. They and ε are means over polarisations. The film is free-standing and has that mean ε, and the sunlight is AM1.5G. The sphere is far smaller than the wavelength, and a value for a range is a mean over photon energy.", "The lowest plasmon is taken as the first energy at which ε₁ rises through zero with an ε₂ under 2, or under 5 if that zero is sharp. The strongest peak of energy loss can lie far higher. Over 8 eV ε₁ often grazes zero, so the plasmon can be many eV wide, and another zero could have counted. Its energy hasn't been tested against measurement."], "structure": {"cell": {"a": 4.172, "c": 21.628}, "sites": [["Y", "2a", 0, 0, 0], ["Pd", "2b", 0, 0, 0.5], ["Pd", "4d", 0, 0.5, 0.25], ["Pd", "8g", 0, 0.5, 0.0929], ["Te", "4e", 0, 0, 0.3292]], "relaxed_in": "r²SCAN", "starting_structure": "a calculated one from the Alexandria database"}, "values": {"unscreened_plasma_energy_of_free_electrons_eV": 3.47, "least_unscreened_plasma_energy_over_polarisations_eV": 3.26, "polarisation_of_plasmon_and_onset": "none, as they are those of the mean ε", "lowest_plasmon_eV": 11.68, "interband_onset_eV": null, "reflectance_percent": {"450 nm": 49, "550 nm": 55, "633 nm": 54, "650 nm": 55}, "permittivity_at_633_nm": {"ε1": -1.6, "ε2": 21}, "interband_ε2": {"0.5 eV": 32, "0.75 eV": 26, "1 eV": 26, "1.25 eV": 20, "1.5 eV": 27, "2 eV": 20, "3 eV": 11, "5 eV": 7.5}, "plasmonic_quality_−ε1/ε2_at_633_nm": 0.07, "colour_CIELAB": {"L*": 78, "a*": -3, "b*": 5, "C*": 5}, "sunlight_absorbed_by_an_opaque_piece_percent": 45, "daylight_through_a_10_nm_film_percent": 24, "width_of_hyperbolic_range_eV": 0.0, "absorption_of_a_small_sphere_in_water_um2_per_um3": {"400 to 700 nm": 17, "700 to 1350 nm": 5.2}, "mean_interband_ε2_from_800_to_2500_nm": 25}, "ground_state": {"method": "r²SCAN", "program": "dft", "energy_above_hull_meV_per_atom": 42, "magnetic_order": "none"}, "notes_on_the_results": {"notes": ["The free electrons' plasma energy is 3.47 eV (3.6 across c and 3.3 along c). The mean ε₁ first rises through zero at 0.83 eV, but with an ε₂ of 28 that is too damped to count as a plasmon. The lowest zero that is sharp, or has little loss, is the plasmon at 11.68 eV.", "Up to 8 eV, the mean ε₂ of the transitions between bands has a local peak of 28 at 1.6 eV. It is already over 1 at 0.3 eV, the lowest energy that is looked at, so no onset is given. A clear window, in which it stays under 1 just above the plasmon, is looked for only where the plasmon lies under 5 eV.", "At 633 nm, by axis, ε is 0.53 + 16i across c and −5.7 + 30i along c. Depending on the polarisation, it reflects 50% across c and 64% along c, a contrast of 14 points.", "The absorption of a small sphere of it in water has no strong, clear peak between 0.5 and 5 eV, but rises to 65 μm² per μm³ by 5 eV. The sphere's plasmon needs ε₁ near −3.5 and a small ε₂.", "From 3.87 eV to 4.76 eV, ε₁ is negative for one polarisation and positive for another, and that is the widest of several such stretches. But to count as hyperbolic it has to be larger in size than ε₂ in both, and no such range is 0.05 eV wide. Within that stretch it comes nearest at 4.30 eV, where ε is 1.4 + 8.6i across c and −1.3 + 7.9i along c."]}, "run_times": {"this_property": ["r²SCAN single point with independent-particle optics (10 atoms, 324 k-points, 162-point k-mesh for the optics, 181 bands, k·p interpolation between the k-points): 2.3 min on 4 vCPUs (AMD EPYC)."]}}